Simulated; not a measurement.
{"formula": "CaNi2As2", "space_group": "I4/mmm", "property": "core-level shift in X-ray photoemission", "of": {"line": "Ca 2p", "reference": "calcium, in space group 225"}, "method": {"name": "r²SCAN without spin–orbit coupling, with a core electron lifted to the Fermi level on one atom in a supercell of 40 atoms, and the valence electrons relaxed (ΔSCF). Our own script subtracts the reference crystal's result", "program": "VASP 6.6.1", "known_error": "In our tests on 43 lines of metals it missed the measured shifts by 0.3 eV on average, and Pd's and Pt's in intermetallics were about 0.6 too high."}, "notes": ["A positive shift is a higher binding energy than the reference's. The initial-state part is from the level's depth in the ground state, and the screening part is positive where the hole is screened less well than in the reference. Satellites, vibrations and surfaces are left out.", "The level's depth is from the crystal's own cell, and the screening part from two runs of the supercell with the same settings, with the hole and without. There the hole's atom is a species of its own, and the others may have softer PAW files.", "The reference was calculated at its measured structure."], "structure": {"cell": {"a": 4.055, "c": 9.935}, "sites": [["Ca", "2a", 0, 0, 0], ["Ni", "4d", 0, 0.5, 0.25], ["As", "4e", 0, 0, 0.3678]], "relaxed_in": "r²SCAN", "starting_structure": "a calculated one from the Materials Project"}, "values": {"binding_energy_from_the_fermi_level_eV": 345.55, "binding_energy_shift_eV": -0.65, "initial_state_part_eV": -1.15, "screening_part_eV": 0.5, "counted_from": "the Fermi level", "reference_counted_from": "the Fermi level"}, "ground_state": {"method": "r²SCAN", "program": "our DFT code", "energy_above_hull_meV_per_atom": 0, "magnetic_order": "none"}, "run_times": {"this_property": ["VASP, r²SCAN ground state with its core levels, 2 runs: 11 s (1 atom, 17×17×17 k-mesh) and 70 s (5 atoms, 1,125 k-points) on 16 vCPUs.", "VASP, r²SCAN ΔSCF core-level binding energy from a ground state and a core-hole run, 2 runs: 9.8 min (40 atoms, 32 k-points) and 15 min (27 atoms, 3×3×3 k-mesh) on 16 vCPUs (AMD EPYC).", "Together these used 7.0 vCPU-hours.", "Its runs, timed or not, include those on its reference."]}}